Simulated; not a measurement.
{"formula": "RbSc3F10", "space_group": "Pmma", "property": "refractive index and optical absorption", "method": {"name": "r²SCAN by independent particles, moved to HSE06's gap, without excitons, local fields, phonons or spin–orbit coupling", "program": "dft", "known_error": "In our tests on 54 crystals with direct gaps over 1.2 eV, it missed the refractive index measured below the gap by 3% on average, while Abbe numbers were about a quarter too high, and absorption near the edge was often only half the measured."}, "notes": ["The onsets rest on HSE06's gap, which is too narrow in such halides, and leave out excitons, which lower a real edge and so take back part of that error. In our tests on five, that gap lay from 1.5 eV under the measured edge of absorption to 0.3 above it.", "Coordinates of k are in the reciprocal axes of the conventional cell.", "The remaining notes are on the crystal's structure and ground state.", "The gap of a halide in r²SCAN is typically 25 to 35% too narrow, by our tests."], "structure": {"cell": {"a": 7.921, "b": 7.587, "c": 6.605}, "sites": [["Rb", "2e", 0.25, 0, 0.0145], ["Sc", "2b", 0, 0.5, 0], ["Sc", "4h", 0, 0.2299, 0.5], ["F", "2d", 0, 0.5, 0.5], ["F", "2f", 0.25, 0.5, 0.0745], ["F", "4i", 0.0215, 0, 0.677], ["F", "4k", 0.25, 0.2193, 0.4381], ["F", "8l", 0.0467, 0.3044, 0.8024]], "relaxed_in": "r²SCAN", "starting_structure": "a calculated one from the Materials Cloud three-dimensional crystals database, as copied in the data set Massive Atomic Diversity"}, "values": {"refractive_index_at_long_wavelengths": 1.49, "electronic_permittivity": 2.22, "refractive_index_at_589_nm": 1.5, "refractive_index_at_589_nm_by_polarisation": {"along a": 1.49, "along b": 1.52, "along c": 1.5}, "birefringence_at_long_wavelengths": 0.025, "birefringence_at_589_nm": 0.026, "abbe_number": 82, "onset_of_direct_absorption_at_1_per_μm_eV": 8.72, "onset_above_band_gap_eV": 0.49, "onset_of_direct_absorption_at_10_per_μm_eV": 9.2, "direct_absorption_at_589_nm_per_μm": 0, "efficiency_of_an_ideal_solar_cell_0.5_μm_thick_by_direct_absorption_percent": 0.0}, "ground_state": {"method": "r²SCAN", "program": "dft", "energy_above_hull_meV_per_atom": 2, "magnetic_order": "none"}, "notes_on_the_results": {"notes": ["Every transition is moved up by 1.85 eV, which makes the least direct gap 8.31 eV, as in HSE06. The band gap in HSE06 is 8.23 eV, and without phonons nothing is absorbed between the two.", "The transition across r²SCAN's least direct gap, at the zone-boundary point k = (0, 0.5, 0), is weak: its Kane energy 2|p|²/m is 0.01 eV, as a mean over polarisations (0.00 along a, 0.00 along b and 0.04 along c). That is summed over the 2 transitions within about 0.03 eV of the lowest. The first transition at that point whose mean Kane energy is 1 eV or more lies 1.39 eV higher.", "Direct absorption that is under 1 per μm, but can still matter in a thick piece, begins at the least direct gap of 8.31 eV.", "Some polarisation reaches 1 per μm at 8.68 eV, and at 9.05 eV all of them do, a spread of 0.37 eV. By axis, it is first reached at 8.82 eV along a, 9.05 eV along b and 8.68 eV along c.", "Up to 15 eV, the mean ε₂, smoothed, has peaks of 2.7 at 10.2 eV, 2.6 at 11.5 eV and 2.7 at 12.6 eV."]}, "run_times": {"this_property": ["HSE06 single point with band energies (28 atoms, 3×3×3 k-mesh, bands at 7 k-points): 42 s on 16 vCPUs (AMD EPYC).", "r²SCAN single point with independent-particle optics, 2 runs (28 atoms, 48 k-points): 39 s (1 k-point for the optics, 88 empty bands) and 14 min (121 empty bands) on 4 vCPUs (AMD EPYC).", "Together these used 69 vCPU-minutes."]}}